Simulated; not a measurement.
{"formula": "RbSb2Po4", "space_group": "P-1", "property": "point defect", "of": {"defect": "interstitial H"}, "method": {"name": "HSE06 supercell at one k-point, with the atoms held where r²SCAN+rVV10 left them after a search in PBEsol, and corrected for its size", "program": "VASP 6.6.1, with our DFT code for the band gap and the permittivities, and pydefect 0.10.1 for the correction", "known_error": "Hydrogen's levels were 0.09 eV from measured ones on average in eight semiconductors."}, "notes": ["Charges from +1 to −1 were calculated, in a supercell of 56 atoms whose images lie 13.3 Å apart. There, at one mean-value k-point, away from Γ, VASP relaxed twelve defect structures with PBEsol, and then, with r²SCAN+rVV10, the best at each charge that the defect held. A relaxation stops, often at its first step in the second functional, once it is predicted to gain under 4 meV more in the first or 8 meV in the second, and that gain is counted. One that runs out of steps may have up to 50 meV left. The size correction (after Kumagai and Oba) uses a static permittivity of 23 to 80 by axis.", "Only its likeliest places were calculated, so a lower one may have been missed. Only the nearest neighbours are listed, so longer bonds may be left out.", "The remaining notes are on the crystal's structure and ground state.", "Nearly all the compounds of Po from which the hull is built are copies of like elements' compounds, so a missing competing phase is likelier than usual.", "The ground state's band edges weren't searched for again with spin–orbit coupling, so its gap with that may be too wide. The ground state's two gaps alone don't show whether spin–orbit coupling has inverted the bands.", "Without spin–orbit coupling, the gap in r²SCAN+rVV10 of a compound of Pb, Bi or Po can be far wider than the real one, as it is in PbTe and Bi₂Te₃."], "caution": "Some of these results are doubtful; see the notes after them.", "structure": {"cell": {"a": 7.032, "b": 7.656, "c": 10.478, "alpha": 79.26, "beta": 83.03, "gamma": 74.39}, "sites": [["Rb", "2i", 0.1681, 0.1928, 0.0564], ["Sb", "2i", 0.1523, 0.2013, 0.5275], ["Sb", "2i", 0.4591, 0.6063, 0.6516], ["Po", "2i", 0.0883, 0.4925, 0.7103], ["Po", "2i", 0.2341, 0.8636, 0.3738], ["Po", "2i", 0.3374, 0.9441, 0.7648], ["Po", "2i", 0.3815, 0.6213, 0.0971]], "relaxed_in": "r²SCAN+rVV10", "starting_structure": "a guess, made by putting other elements into another crystal's structure, with its cell estimated from like compounds, by learned potentials and a fit to DFT's volumes"}, "values": {"host_band_gap_eV": 0.51, "stable_charges": [1, -1], "further_charges_may_be_stable": true, "transition_levels": [{"charges": "+1/-1", "above_valence_band_eV": 0.47, "below_conduction_band_eV": 0.04}]}, "ground_state": {"method": "r²SCAN+rVV10", "program": "our DFT code", "energy_above_hull_meV_per_atom": 18, "magnetic_order": "none"}, "notes_on_the_results": {"notes": ["VASP then ran HSE06 on three of the defect's structures and on the perfect cell, with the atoms held. Those are the states that were stable in r²SCAN or might become so, and the hybrid hasn't tested any other charge. The valence-band top is the perfect cell's highest level, moved by r²SCAN's step from its k-point to the true top, and the gap of 0.5 eV is HSE06's by our DFT code. These values leave out spin–orbit coupling, which narrows the ground state's gap by 0.06 eV.", "As the Fermi level rises through the gap, the defect's charge goes from +1 to −1. (+1/−1) lies 0.47 eV above the valence-band top and 0.04 eV below the conduction-band bottom. It takes more than one electron at once, but there the charge 0 lies 0.04 eV higher by a hydrogen-like estimate, so near that a negative U isn't shown.", "Counting from the valence-band top, the study from r²SCAN+rVV10's energies, in the same gap, has (+1/−1) at 0.42 eV.", "At a charge of +1, it has 1 Po at 1.80 Å. At a charge of −1, it has 2 Sb at 1.85 to 2.14 Å.", "The level (+1/−1) lies so near the conduction-band bottom that the charge −1 may not be stable."]}, "run_times": {"this_property": ["Our DFT code, r²SCAN single point (14 atoms, 18 k-points): 34 s on 4 vCPUs (Intel Xeon).", "Our DFT code, r²SCAN single point (14 atoms, 90 k-points): 42 s on 16 vCPUs (Intel Xeon).", "Our DFT code, r²SCAN single point with band energies, 5 runs (14 atoms): from 12 s (40 k-points, bands at 4 k-points) to 89 s (48 k-points, bands at 146 k-points) on 16 vCPUs, summing to 3.1 min.", "Our DFT code, HSE06 single point with band energies (14 atoms, 24 k-points, bands at 9 k-points): 3.3 min on 32 vCPUs (AMD EPYC).", "Our DFT code, r²SCAN DFPT Γ-point phonons, permittivity and Born charges with their ground state (14 atoms, 90 k-points): 1.8 h on 32 vCPUs (Intel Xeon).", "Our DFT code, r²SCAN DFPT Γ-point phonons with their ground state (14 atoms, 315 k-points): 9.4 h on 16 vCPUs (Intel Xeon).", "pydefect, finite-size charge corrections, 14 runs: 2 to 3 s each on 4 vCPUs, summing to 29 s.", "Its runs, timed or not, include those on the perfect crystal, and the semilocal search for the defect's structures."]}}